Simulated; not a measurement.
{"material": "amorphous In₇₉Mg₂₁ oxide", "nominal_atomic_percent": {"In": 32.99, "Mg": 8.77, "O": 58.25}, "how_its_cells_were_made": "The learned potential PET-MAD-S 1.6 cooled 6 melts of about 102 atoms (starting temperature 3300 to 3700 K) at 73 to 230 K/ps, with its pressure corrected to DFT's, to 45% of their starting temperature, and then to 300 K in a few ps. VASP, in r²SCAN+rVV10 without spin, then relaxed each glass's atoms and volume at 0 K. Springs kept the hot anions from pairing. So fast a quench leaves more disorder than a real glass has, and the composition may really crystallise or unmix.", "remarks": ["Some of these results are doubtful; see the notes after them."], "cell": "Number 1 of 5. One cell's values scatter about the glass's.", "atoms_in_the_cell": {"In": 34, "Mg": 9, "O": 60}, "structure": {"method": "A learned potential's quench, last relaxed in r²SCAN+rVV10 by our DFT code.", "cubic_cell_side_angstrom": 10.992, "positions_angstrom": {"In": [[1.67, 10.93, 1.2], [6.77, 6.51, 3.03], [5.01, 0.64, 5.7], [8.37, 1.05, 0.77], [10.87, 8.69, 10.86], [8.83, 6.06, 10.46], [4.04, 8.12, 0.42], [0.09, 3.0, 10.84], [8.31, 2.8, 9.08], [9.9, 9.27, 3.55], [0.15, 8.19, 6.78], [4.74, 3.88, 4.9], [3.54, 4.93, 2.02], [5.74, 4.59, 10.56], [1.75, 5.96, 10.77], [9.68, 5.93, 4.87], [2.61, 1.9, 7.88], [7.29, 5.75, 7.2], [1.65, 4.75, 5.14], [10.68, 2.65, 3.0], [10.91, 4.61, 7.72], [4.62, 7.0, 5.46], [2.86, 1.68, 3.59], [7.27, 9.36, 1.55], [5.47, 1.45, 1.89], [5.31, 0.22, 9.44], [1.57, 8.09, 3.12], [4.52, 9.43, 3.45], [10.93, 0.38, 8.82], [7.52, 8.66, 5.48], [7.9, 0.34, 6.99], [3.5, 5.65, 8.13], [10.9, 1.6, 5.87], [7.95, 3.94, 1.82]], "Mg": [[2.2, 9.96, 5.89], [5.56, 3.13, 7.78], [3.29, 2.7, 10.9], [7.89, 0.68, 3.88], [5.21, 8.94, 7.68], [7.93, 3.34, 5.26], [10.98, 5.69, 2.13], [8.43, 8.72, 8.95], [2.52, 9.34, 9.1]], "O": [[4.91, 2.08, 3.87], [3.22, 8.0, 4.36], [0.93, 1.35, 4.08], [7.43, 2.97, 0.01], [1.93, 6.29, 2.02], [8.64, 8.65, 10.95], [8.81, 10.68, 2.29], [4.09, 2.43, 6.54], [9.05, 4.57, 6.51], [3.05, 9.35, 1.88], [9.34, 2.13, 4.51], [5.59, 8.07, 1.9], [6.93, 1.39, 5.52], [1.56, 5.5, 8.75], [0.34, 9.38, 1.86], [1.07, 3.27, 6.54], [4.21, 3.93, 9.1], [1.16, 10.39, 10.23], [5.03, 6.95, 7.6], [10.68, 6.57, 0.26], [4.39, 10.74, 7.5], [4.82, 3.42, 1.08], [10.53, 7.18, 3.34], [6.88, 4.39, 8.8], [7.24, 5.7, 0.86], [3.38, 10.88, 4.6], [6.1, 10.69, 3.0], [4.52, 9.2, 9.67], [8.75, 10.34, 5.16], [10.0, 4.02, 1.42], [1.26, 0.41, 7.04], [9.53, 1.5, 7.5], [6.33, 4.07, 6.19], [7.17, 9.53, 7.72], [6.69, 1.53, 8.41], [9.23, 7.61, 6.1], [0.45, 6.1, 6.23], [3.47, 5.29, 6.03], [8.23, 6.84, 8.7], [9.53, 1.36, 10.14], [7.93, 8.24, 3.31], [6.71, 6.7, 5.35], [2.11, 8.62, 7.34], [7.47, 2.05, 2.48], [6.45, 0.13, 0.29], [4.97, 5.55, 3.5], [8.06, 4.9, 3.69], [1.91, 3.99, 0.51], [0.63, 9.22, 4.85], [0.25, 1.52, 1.34], [0.06, 4.56, 3.83], [3.58, 1.27, 9.67], [0.97, 2.29, 9.12], [5.46, 9.14, 5.48], [2.84, 3.8, 3.7], [9.82, 4.29, 9.51], [4.12, 6.01, 0.12], [10.29, 9.27, 8.58], [2.06, 7.97, 10.47], [3.26, 1.27, 1.55]]}}, "density": {"method": "The volume that VASP's r²SCAN+rVV10 gave after the learned potential's quench.", "known_error": "It was 4% from the measured density (root mean square) in 45 oxide glasses and dense films.", "g_per_cm3": 6.35}, "thermal_conductivity": {"method": "Calculated by the harmonic theory of Allen and Feldman, in r²SCAN+rVV10 without spin, by our plane-wave PAW DFT code. That relaxed the cell's atoms again at its volume, to 0.003 eV/Å, and found its force constants by perturbation theory, at 500 eV and Γ. They were interpolated to 4×4×4 wavevectors, with the long-ranged forces of the Born charges. A mode's diffusivity sums its couplings to the others by the heat flux, and we gave that sum's delta function a Gaussian's standard deviation of 1 meV, which is four spacings of the lower half of the modes. The modes have Bose–Einstein statistics, and the structure is frozen at every temperature. Anharmonicity, the long free paths of sound waves, any electrons' heat and a film's interfaces are left out.", "known_error": "It usually reads low, and it failed its check on films. For about 55 bulk oxide glasses at room temperature, it gave a median 0.8 of the measured value, and 0.65 to 1.1 for eight in ten. About a quarter of those were measured as diffusivities, which we multiplied by our own heat capacities. For 19 oxide and nitride films the median was 0.8 too, but that range was 0.5 to 1.6, and it predicted the changes between one laboratory's films no better than assuming none. In–Zn and In–Ga–Zn oxides read 0.45 to 0.75, and no oxide of Hf or Zr could be checked. Other temperatures are nearly unchecked, and the cold values can be much lower still, as Si₃N₄'s was at 100 K.", "at_300_k_w_per_m_k": 0.829, "along_x_y_and_z_at_300_k_w_per_m_k": [0.839, 0.816, 0.832], "by_temperature_w_per_m_k": {"100 K": 0.445, "150 K": 0.598, "200 K": 0.705, "250 K": 0.779, "300 K": 0.829, "400 K": 0.889, "500 K": 0.921, "600 K": 0.939}}, "dielectric_response": {"method": "Perturbation theory in r²SCAN+rVV10 by our DFT code, on a shifted 2×2×2 mesh, with the ions' part from the harmonic modes at Γ. One soft mode can dominate that part in a cell.", "known_error": "These weren't themselves checked against measurements. In 356 oxide cells both constants were a median 2% above those of a method in VASP, whose static constant erred by about 25% against measured oxides. That one was 1.6 to 1.8 times too high for five of nine films with much La or Zr, and only 0.4 to 0.6 of the four highest measured constants, those of Nb₂O₅, SrTa₂O₆, LaLuO₃ and a bismuth borate.", "electronic_dielectric_constant": 4.32, "static_dielectric_constant": 18.7, "mean_born_charges_e": {"In": 3.22, "Mg": 2.05, "O": -2.13}}, "notes_on_the_results": {"remarks": ["1 of the 6 melts showed Bragg peaks at first, and ended amorphous only when cooled again, faster.", "1 of the 6 melts ended with crystallites or stacked layers, and is left out."]}, "run_times": ["r²SCAN+rVV10 relaxation, perturbation theory with a field and Allen–Feldman sums in our DFT code (103 atoms): 706 s on 16 vCPUs (AMD EPYC)."]}